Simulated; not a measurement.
{"formula": "KSrNb2O6F", "space_group": "Immm", "property": "relaxed structure and formation energy", "method": {"name": "r²SCAN", "program": "dft", "known_error": "On oxides and halides in our tests, it missed measured formation enthalpies by 0.07 eV per atom and volumes by 1% on average. Its competing phases and elements may have used any of our builds. Put on one zero, their energies agreed within 0.13 meV per atom in nine of ten, but about one magnetic run in fifty ended in another state."}, "notes": ["A learned potential took the relaxation's first steps, and DFT finished it. No distortion of lower symmetry was looked for, except any that an order of spins or orbitals brings, so the crystal may be unstable against one.", "The hull is built from a list of measured and predicted phases of these elements, in the same method. Most of those were relaxed by a learned potential and then loosely by DFT, which in a few left the potential's cell as it was.", "In our tests the cohesive energies of 22 transition metals missed by 0.4 eV per atom on average, and a compound carries its elements' errors in proportion.", "A label such as Sr1 counts that element's sites, in the structure's order.", "Our list of phases has no other structure of this formula, so none was compared.", "The gap in r²SCAN is typically 20 to 30% too narrow, by our tests."], "values": {"formation_energy_eV_per_atom": -3.121, "energy_above_hull_meV_per_atom": 1, "cohesive_energy_eV_per_atom": 6.16, "band_gap_eV": 2.41, "gap_is_direct": false, "least_direct_gap_eV": 3.21, "density_g_per_cm3": 4.27, "volume_Å3_per_atom": 15.11, "magnetic_order": "none", "dimensions_of_bonding": 3, "is_polar": false, "nearest_neighbours_Å": {"Nb–O": 1.76, "Nb–F": 2.41, "Sr–F": 2.63, "Sr–O": 2.63, "K–O": 2.76}, "neighbours": {"K": "6 O (2 at 2.76 and 4 at 2.82 Å) [KO₆ trigonal prism]", "Sr1": "8 O (4 at 2.63 and 4 at 2.69 Å) and 4 F at 2.82 Å [SrO₈F₄ cuboctahedron]", "Sr2": "4 F at 2.63 Å and 8 O (4 at 2.71 and 4 at 2.81 Å) [SrF₄O₈ cuboctahedron]", "Nb": "5 O (1 at 1.76 and 4 at 1.98 to 2.00 Å) and 1 F at 2.41 Å [NbO₅F octahedron, uneven bonds, angles 75 to 106°]", "O1, O2 and O3": "2 Nb at 1.98 to 2.00 Å (144 to 159° apart) and 2 Sr at 2.63 to 2.81 Å", "O4": "1 Nb at 1.76 Å and 3 K (1 at 2.76 and 2 at 2.82 Å)", "F": "2 Nb at 2.41 Å and 4 Sr (2 at 2.63 and 2 at 2.82 Å)"}, "shortest_distances_of_other_pairs_Å": {"Sr–Nb": 3.62, "Nb–Nb": 3.8, "Sr–Sr": 3.84, "K–K": 3.86, "K–Nb": 3.94}, "lowest_mixture_of_other_formulas": [{"formula": "KNbO3", "space_group": "R3m", "share_of_atoms": 0.455, "formation_energy_eV_per_atom": -2.777, "structure_is_from": "the Materials Project"}, {"formula": "SrNb2O6", "space_group": "P2_1/c", "share_of_atoms": 0.409, "formation_energy_eV_per_atom": -3.131, "structure_is_from": "the Materials Project"}, {"formula": "SrF2", "space_group": "Fm-3m", "share_of_atoms": 0.136, "formation_energy_eV_per_atom": -4.24, "structure_is_from": "the Materials Project"}], "energy_above_that_mixture_meV_per_atom": 1}, "measured": ["Measured at 298 K: a = 3.860 Å, b = 7.693 Å and c = 22.220 Å (Yoo et al., Acta Crystallographica C, 2007; COD 2019341). The relaxed volume is 0.8% larger. In the measured cell, the relaxed fractional coordinates put every atom within 0.05 Å of its measured place.", "Measured: volume 15.00 Å³/atom (298 K, diffraction)."], "structure": {"cell": {"a": 3.861, "b": 7.682, "c": 22.413}, "sites": [["K", "4i", 0, 0, 0.2351], ["Sr", "2a", 0, 0, 0], ["Sr", "2d", 0.5, 0, 0.5], ["Nb", "8l", 0, 0.2529, 0.3929], ["O", "4i", 0, 0, 0.4091], ["O", "4j", 0.5, 0, 0.0794], ["O", "8l", 0, 0.248, 0.0847], ["O", "8l", 0, 0.2743, 0.3146], ["F", "4h", 0, 0.2321, 0.5]], "relaxed_in": "r²SCAN", "before_relaxation": {"source": "a measured one from the Crystallography Open Database", "space_group": "Immm", "cell": {"a": 3.86, "b": 7.693, "c": 22.22}, "sites": [["K", "4i", 0, 0, 0.237], ["Sr", "2a", 0, 0, 0], ["Sr", "2d", 0.5, 0, 0.5], ["Nb", "8l", 0, 0.2542, 0.3923], ["O", "4i", 0, 0, 0.41], ["O", "4j", 0.5, 0, 0.0809], ["O", "8l", 0, 0.2504, 0.0868], ["O", "8l", 0, 0.2705, 0.3129], ["F", "4h", 0, 0.2355, 0.5]]}}, "notes_on_the_results": {"notes": ["Through its 8 O and 4 F, each Sr shares faces with 4 Sr and 8 Nb, and corners with 4 Sr. Through its 5 O and 1 F, Nb shares faces with 4 Sr, and corners with 5 Nb (Nb–O/F–Nb 144 to 172°). That count leaves out K.", "The formation energy is relative to bcc K, fcc Sr (ferromagnetic in r²SCAN, unlike the real metal; the moments lower that metal by about 8 meV per Sr atom), bcc Nb, O₂ molecules and F₂ molecules.", "The relaxed crystal is itself among the listed phases, one from the Materials Project, and the Materials Project or the COD lists a sample in its space group.", "No moments survive from a start with parallel spins.", "The band gap is indirect, from the zone-boundary point k = (0.5, 0, 0.5) to Γ. The least direct gap lies at Γ. Here k is in the reciprocal axes of the conventional cell."]}, "run_times": {"relaxation_and_ground_state": ["r²SCAN single point, 2 runs (22 atoms): 22 s (36 k-points, spin-polarised) and 25 s (120 k-points) on 4 vCPUs (AMD EPYC).", "r²SCAN relaxation (22 atoms, 36 k-points, 5 steps): 9 s on 16 vCPUs (AMD EPYC).", "r²SCAN single point with band energies (22 atoms, 36 k-points, bands at 61 k-points): 14 s on 16 vCPUs (AMD EPYC).", "r²SCAN single point with band energies (22 atoms, 36 k-points, bands at 9 k-points): 17 s on 4 vCPUs (AMD EPYC).", "Together these used 10 vCPU-minutes."]}}